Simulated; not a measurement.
{"formula": "CuAsS", "space_group": "Pnma", "property": "plasma frequency and Fermi velocity", "method": {"name": "r²SCAN", "program": "The DFT code and BoltzTraP2 26.3.1", "known_error": "In our tests on 28 metals, its plasma frequencies missed the measured ones by 13% in the median and were mostly too high, most of all in the magnets Fe and FeSn, at 1.7 and 2.6 times the measured."}, "notes": ["The remaining notes are on the crystal's structure and ground state.", "r²SCAN puts Cu's and Ag's filled d levels too high, so such a compound's gap is typically 0.6 to 1.1 eV too narrow, and can close."], "caution": "Some of these results are doubtful; see the notes after them.", "values": {"plasma_frequency_eV": null, "rms_fermi_velocity_1e5_m_per_s": null, "resistivity_times_mean_free_path_1e-16_ohm_m2": null}, "structure": {"cell": {"a": 11.339, "b": 3.77, "c": 5.41}, "sites": [["Cu", "4c", 0.1741, 0.25, 0.0671], ["As", "4c", 0.0134, 0.25, 0.3486], ["S", "4c", 0.3317, 0.25, 0.3272]], "relaxed_in": "r²SCAN", "starting_structure": "a measured one from the Crystallography Open Database"}, "ground_state": {"method": "r²SCAN", "program": "dft", "energy_above_hull_meV_per_atom": 0, "magnetic_order": "none"}, "notes_on_the_results": {"notes": ["BoltzTraP2 interpolated the bands from 1017 irreducible k-points. The sums over the Fermi surface are at 300 K, without spin–orbit coupling. The plasma frequency is Drude's, unscreened. All electrons are taken to have one mean free path λ, which isn't calculated. Correlations that make electrons heavier are left out. The figures below failed a check, so they are only a guide, and aren't given as values.", "The plasma frequency is 0.37 eV along b, 0.20 along c and 0.16 along a, with a root mean square of 0.26. The root-mean-square velocity is 2.22 × 10⁵ m/s.", "The resistivity times λ is 945 × 10⁻¹⁶ Ω m² along b, 2400 along c and 3600 along a, with a harmonic mean of 1700. A product of over 999 isn't given as a value, since it is only rough, and the k-mesh's noise can make it far too low.", "With under 0.02 states per eV and atom at the Fermi level the sums are unsure, since the k-meshes may miss or misjudge such small pockets of carriers. The valence and conduction bands overlap by next to nothing, if at all, so the number of carriers depends strongly on the temperature.", "A plasma frequency under 0.2 eV may be mostly the k-mesh's noise."]}, "run_times": {"this_property": ["r²SCAN single point with band energies, 7 runs (12 atoms, 216 k-points): from 9 s (bands at 70 k-points) to 40 s (bands at 1,017 k-points) on 16 vCPUs (AMD EPYC), summing to 2.6 min.", "BoltzTraP2, band interpolation and Boltzmann transport, 4 runs (12 atoms, 5 bands): from 3 s (70 irreducible k-points) to 6 s (1,017 irreducible k-points) on 4 vCPUs (AMD EPYC), summing to 15 s.", "Together these used 43 vCPU-minutes."]}}